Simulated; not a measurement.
{"formula": "Ba3Sn5", "space_group": "Cmcm", "property": "relaxed structure and formation energy", "method": {"name": "r²SCAN", "program": "dft", "known_error": "On alloys and other crystals with few anions or none in our tests, it missed measured formation enthalpies by 0.05 eV per atom and volumes by 1.5% on average. Its competing phases and elements may have used one too. Put on one zero, their energies agreed within 0.13 meV per atom in nine of ten, but about one magnetic run in fifty ended in another state."}, "notes": ["A learned potential took the relaxation's first steps, and DFT finished it. No distortion of lower symmetry was looked for, except any that an order of spins or orbitals brings, so the crystal may be unstable against one.", "The values with spin–orbit coupling rest on a further run, with no atom moved. All the others leave it out.", "The hull is built from a list of measured and predicted phases of these elements, in the same method. Most of those were relaxed by a learned potential and then loosely by DFT, which in a few left the potential's cell as it was.", "The states at the Fermi level are averaged over about 0.1 eV.", "A label such as Ba1 counts that element's sites, in the structure's order.", "The formation energy is relative to bcc Ba and grey Sn.", "Our list of phases has no other structure of this formula, so none was compared.", "r²SCAN puts grey tin, the reference for Sn, about 0.1 eV per atom too far below white tin, the metal (against the real difference in Mehl et al., arXiv:2010.07168). So a metal's formation energy can be about 0.1 eV too high for each Sn atom, as our fit to measured intermetallics also finds, with a wide scatter. That changes its energy above the hull only where elemental Sn is a competing phase."], "structure": {"cell": {"a": 11.116, "b": 9.123, "c": 11.231}, "sites": [["Ba", "4c", 0, 0.1506, 0.25], ["Ba", "8e", 0.2946, 0, 0], ["Sn", "4c", 0, 0.5542, 0.25], ["Sn", "8f", 0, 0.194, 0.5618], ["Sn", "8g", 0.1906, 0.7876, 0.25]], "relaxed_in": "r²SCAN", "before_relaxation": {"source": "a measured one from the Crystallography Open Database", "space_group": "Cmcm", "cell": {"a": 10.995, "b": 8.987, "c": 11.176}, "sites": [["Ba", "4c", 0, 0.15, 0.25], ["Ba", "8e", 0.2948, 0, 0], ["Sn", "4c", 0, 0.5499, 0.25], ["Sn", "8f", 0, 0.1914, 0.5603], ["Sn", "8g", 0.1913, 0.7879, 0.25]]}}, "values": {"formation_energy_eV_per_atom": -0.723, "energy_above_hull_meV_per_atom": 11, "cohesive_energy_eV_per_atom": 3.52, "band_gap_eV": 0.0, "states_at_fermi_level_per_eV_per_atom": 0.46, "unenhanced_sommerfeld_coefficient_mJ_per_K2_per_mol_of_atoms": 1.09, "density_g_per_cm3": 5.86, "volume_Å3_per_atom": 35.59, "magnetic_order": "none", "formation_energy_with_spin_orbit_eV_per_atom": -0.725, "band_gap_with_spin_orbit_eV": 0.0, "states_at_fermi_level_with_spin_orbit_per_eV_per_atom": 0.46, "dimensions_of_bonding": 3, "is_polar": false, "nearest_neighbours_Å": {"Sn–Sn": 3.0, "Ba–Sn": 3.52}, "neighbours": {"Ba1": "9 Sn at 3.52 to 3.93 Å", "Ba2": "10 Sn at 3.60 to 3.85 Å", "Sn1": "4 Sn (2 at 3.00 and 2 at 3.12 Å) and 5 Ba (4 at 3.65 and 1 at 3.68 Å)", "Sn2": "3 Sn (2 at 3.00 and 1 at 3.12 Å) and 6 Ba (1 at 3.52, 2 at 3.67 and 3 at 3.79 Å)", "Sn3": "3 Sn at 3.00 Å and 6 Ba at 3.60 to 3.93 Å"}, "lowest_mixture_of_other_formulas": [{"formula": "BaSn2", "space_group": "P-3m1", "share_of_atoms": 0.75, "formation_energy_eV_per_atom": -0.696, "structure_is_from": "the Materials Project"}, {"formula": "BaSn", "space_group": "Cmcm", "share_of_atoms": 0.25, "formation_energy_eV_per_atom": -0.846, "structure_is_from": "the Materials Project"}], "energy_above_that_mixture_meV_per_atom": 11}, "measured": ["Measured at an unlisted temperature: a = 10.995 Å, b = 8.987 Å and c = 11.176 Å (Angewandte Chemie (Edition international) 34, 2703, 1995; COD 1537176). The relaxed volume is 3.1% larger. In the measured cell, the relaxed fractional coordinates put every atom within 0.04 Å of its measured place.", "Measured: volume 34.51 Å³/atom (diffraction)."], "notes_on_the_results": {"notes": ["The relaxed crystal is itself among the listed phases, one from the Materials Project, and the Materials Project or the COD lists a sample in its space group.", "No lower state came from starting with parallel or opposed spins."]}, "run_times": {"relaxation_and_ground_state": ["r²SCAN single point, 2 runs (16 atoms): 16 s (72 k-points, light settings) and 30 s (18 k-points, spin-polarised) on 4 vCPUs (AMD EPYC).", "r²SCAN single point, 7 runs (spin-polarised, light settings): from 12 s to 25 s (both of those: 16 atoms, 72 k-points) on 16 vCPUs (AMD EPYC), summing to 2.1 min.", "r²SCAN relaxation, 2 runs (16 atoms): 19 s (72 k-points, 6 steps) and 22 s (192 k-points, 2 steps) on 16 vCPUs (AMD EPYC).", "r²SCAN single point with band energies (16 atoms, 96 k-points, bands at 91 k-points): 21 s on 16 vCPUs (AMD EPYC).", "r²SCAN single point with density of states (16 atoms, 32 k-points, 256-point k-mesh for the density of states): 16 s on 16 vCPUs (AMD EPYC).", "r²SCAN+SOC single point with density of states (16 atoms, 32 k-points, 256-point k-mesh for the density of states): 45 s on 16 vCPUs (AMD EPYC).", "Together these used 69 vCPU-minutes."]}}